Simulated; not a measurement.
{"formula": "KMnBr3", "space_group": "Pnma", "property": "orbital make-up of the electronic states", "method": {"name": "r²SCAN+U+rVV10 (U = 1.7 eV on Mn), with Löwdin's projections of the states", "program": "our DFT code", "known_error": "In our tests on eleven compounds of Cr to Ni, VASP's U, which acts on other orbitals than our DFT code's, gave the d states 1 to 9 points more of the valence edge, in one made the lowest empty state another band's, and moved the d states' centre up by up to 0.4 eV and the anion's p down by up to 0.6 in the five where those were compared, while another choice of orbitals often changes a share by 10 to 60% of itself."}, "notes": ["Our DFT code projects the states on free atoms' orbitals, made orthogonal by Löwdin's method, and our own script averages over energy, so counts and shares are approximate.", "A shell's centre is the mean energy of the middle 80% of its filled states, over all its element's atoms, and its marks are the means around their 10% and 90% points. Its count includes its share of the bonds, so a formally empty shell has one too.", "Energies are from the valence-band top, and states are counted down to −12 eV, or −17 for K 3p and Br 4p. A shell may have gaps between its marks, so its centre is a mean and needn't be a level. Weight in a distant band can pull a mark far out, and the centre too.", "The U lowers the filled states of the shell that it acts on and raises the empty ones, so these figures depend on its size.", "The shares of the highest filled and the lowest empty state are means over any states that are degenerate with them. Those within 0.3 eV can differ, since a flatter band nearby can outweigh that state.", "The rest of the states lies in shells that aren't named, such as most elements' outer s, or in no orbital, as between the atoms. Most metals' empty p shells aren't projected on, so their neighbours' counts and shares take in part of that weight.", "These states are calculated without spin–orbit coupling, which would split Br 4p.", "The remaining notes are on the crystal's structure and ground state.", "In our tests on five chlorides and bromides, the gap in r²SCAN with a U was up to 1.5 eV too narrow.", "r²SCAN+U+rVV10 can choose the wrong magnetic order, or give one to a crystal that really has none."], "caution": "The crystal's structure or ground state is in some doubt; see the notes after the results.", "values": {"filled_shells": {"K 3p": {"electrons_per_atom": 6.0, "centre_eV": -12.45, "lower_mark_eV": -12.5, "upper_mark_eV": -12.4}, "Mn 3d": {"electrons_per_atom": 5.2, "centre_eV": -3.24, "lower_mark_eV": -4.1, "upper_mark_eV": -1.1}, "Br 4p": {"electrons_per_atom": 5.7, "centre_eV": -1.92, "lower_mark_eV": -3.7, "upper_mark_eV": -0.6}}, "shares_within_0.3_eV_of_the_valence_band_top_percent": {"Br 4p": 77, "Mn 3d": 21, "the rest": 1}, "shares_within_0.3_eV_of_the_conduction_band_bottom_percent": {"Mn 3d": 85, "Br 4p": 1, "the rest": 14}, "shares_of_the_highest_filled_state_percent": {"Br 4p": 78, "Mn 3d": 21, "the rest": 1}, "shares_of_the_lowest_empty_state_percent": {"Mn 3d": 82, "Br 4p": 1, "the rest": 18}}, "structure": {"cell": {"a": 9.228, "b": 4.044, "c": 15.025}, "sites": [["K", "4c", 0.0662, 0.25, 0.1754], ["Mn", "4c", 0.3347, 0.25, 0.9445], ["Br", "4c", 0.2145, 0.25, 0.7892], ["Br", "4c", 0.3315, 0.25, 0.5078], ["Br", "4c", 0.4774, 0.25, 0.1033]], "relaxed_in": "r²SCAN+U+rVV10 (U = 1.7 eV on Mn)", "starting_structure": "a calculated one from the Materials Project"}, "ground_state": {"method": "r²SCAN+U+rVV10", "program": "our DFT code", "energy_above_hull_meV_per_atom": 0, "magnetic_order": "antiferromagnetic"}, "notes_on_the_results": {"notes": ["The highest energy at which K 3p holds most of the states is −12.29 eV, and the next band begins 7.80 eV above that.", "The remaining notes are on the crystal's structure and ground state.", "Learned potentials relaxed some other structures of this formula and put them higher, and DFT didn't calculate them, so one may still be lower."]}, "run_times": {"this_property": ["Our DFT code, r²SCAN+U+rVV10 single point with density of states (20 atoms, 54 k-points, 336-point k-mesh for the density of states, spin-polarised): 2.2 min on 16 vCPUs (AMD EPYC)."]}}